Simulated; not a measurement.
{"material": "amorphous La₀.₈Si₀.₂O₁.₆ on 4H-SiC", "family": "amorphous insulators on GaN and silicon carbide", "design": {"channel": "4H-SiC", "host": "La", "guest": "Si", "share": 0.2, "nitrogen": 0}, "what": "one periodic stack of partly crystallised La₀.₈Si₀.₂O₁.₆ and 4H-SiC(0001), with two interfaces", "formula": "La28C120H24O68Si127", "method": "Quenched from the melt with the learned potential PET-MAD, and partly relaxed in r²SCAN with the channel's inner planes held. The barriers use this stack's line-up, HSE06 edges for the channel, and dielectric-dependent PBE0 edges for the vibrating glass. The channel is two mirrored halves, whose backs are capped with hydrogen and face each other across a gap.", "check_against_measurements": {"summary": "Barriers for holes were compared with 18 photoemission values from three groups, mostly of simple oxides on GaN. A change of insulator within one group's values was 0.63 eV off, against 1.03 eV for predicting no change, but among the metal oxides alone it was hardly better than predicting no change. Barriers for electrons failed the same check (1.6 eV off, no better than no change), and oxynitrides, the interface's own dipole and the other properties are unchecked.", "properties": {"barrier for holes": {"bar": "missed, with an error in a change of 0.63 eV, where 0.5 was allowed and predicting no change gives 1.03", "least_change_taken_as_resolved": "0.65 eV"}}, "failed": {"barrier for electrons": "an error in a change of 1.63 eV, against a bar of 0.50 and 1.60 for predicting no change"}}, "known_limit": "Against 12 measured cases on GaN and SiC, ten of this method's conduction edges were within about 0.8 eV, as often high as low. MgO's was about 3 eV too low, and that of an oxide of Al and Ti 1.5 eV too high. So a change in the barrier for electrons between insulators was no better than predicting none.", "caveats": ["By our own rule, a cell is partly crystallised if its cations' strongest Bragg peak is over half a perfect crystal's. Glassy ones have 0.15 to 0.4 of it, and some lie between.", "The hybrid's gaps of these glasses can miss those of real films by about 2 eV either way. Silica's is 9.9 eV against a measured 8.9 (Afanas'ev and Stesmans, 2000), and MgO's barriers on GaN are 2.3 eV for holes and 0.1 for electrons, against a measured 1.2 and 2.8 (Supardan and colleagues, 2019)."], "quench_ps": 13.8, "partly_crystallised": true, "strongest_bragg_peak_of_the_cations": 0.563, "barriers_ev": {"electrons": 1.143, "holes": 1.557}, "r2scan_gap_at_one_k_point_ev": 1.382, "largest_force_left_ev_angstrom": 0.134, "structure_from_learned_potential": {"lattice_angstrom": [[9.228, 5.328, 0.0], [-9.228, 5.328, 0.0], [0.0, 0.0, 45.923]], "sites_fractional": [["Si", 0.0, 0.5006, 0.5977], ["Si", 0.1653, 0.8333, 0.5987], ["Si", 0.0022, 0.006, 0.5964], ["Si", 0.1604, 0.3293, 0.5978], ["Si", 0.3347, 0.6651, 0.5976], ["Si", 0.3333, 0.1677, 0.5955], ["Si", 0.5012, 0.5024, 0.5915], ["Si", 0.6698, 0.8389, 0.5963], ["Si", 0.497, 0.0004, 0.5988], ["Si", 0.6674, 0.3408, 0.5966], ["Si", 0.8355, 0.6724, 0.597], ["Si", 0.8279, 0.1703, 0.5968], ["C", 0.1684, 0.6681, 0.5841], ["C", 0.3316, 0.9988, 0.5836], ["C", 0.1675, 0.1691, 0.5823], ["C", 0.3292, 0.4976, 0.5828], ["C", 0.5008, 0.8351, 0.5841], ["C", 0.5001, 0.3345, 0.5815], ["C", 0.6694, 0.6717, 0.5826], ["C", 0.8338, 0.0047, 0.583], ["C", 0.6619, 0.1689, 0.5834], ["C", 0.8351, 0.5057, 0.5833], ["C", 0.001, 0.8367, 0.5835], ["C", 0.9978, 0.3336, 0.5832], ["Si", 0.1671, 0.6672, 0.5427], ["Si", 0.3329, 0.9991, 0.5424], ["Si", 0.1665, 0.1671, 0.5417], ["Si", 0.332, 0.4991, 0.5417], ["Si", 0.5, 0.8341, 0.5425], ["Si", 0.5, 0.3333, 0.5411], ["Si", 0.6674, 0.6676, 0.5414], ["Si", 0.8334, 0.001, 0.542], ["Si", 0.6654, 0.1668, 0.5423], ["Si", 0.8341, 0.5012, 0.5422], ["Si", 0.0006, 0.8338, 0.5422], ["Si", 0.9997, 0.3334, 0.5422], ["C", 0.1667, 0.5, 0.5283], ["C", 0.3333, 0.8333, 0.5283], ["C", 0.1667, 1.0, 0.5283], ["C", 0.3333, 0.3333, 0.5283], ["C", 0.5, 0.6667, 0.5283], ["C", 0.5, 0.1667, 0.5283], ["C", 0.6667, 0.5, 0.5283], ["C", 0.8333, 0.8333, 0.5283], ["C", 0.6667, 1.0, 0.5283], ["C", 0.8333, 0.3333, 0.5283], ["C", 0.0, 0.6667, 0.5283], ["C", 0.0, 0.1667, 0.5283], ["Si", 0.1667, 0.5, 0.4871], ["Si", 0.3333, 0.8333, 0.4871], ["Si", 0.1667, 1.0, 0.4871], ["Si", 0.3333, 0.3333, 0.4871], ["Si", 0.5, 0.6667, 0.4871], ["Si", 0.5, 0.1667, 0.4871], ["Si", 0.6667, 0.5, 0.4871], ["Si", 0.8333, 0.8333, 0.4871], ["Si", 0.6667, 1.0, 0.4871], ["Si", 0.8333, 0.3333, 0.4871], ["Si", 0.0, 0.6667, 0.4871], ["Si", 0.0, 0.1667, 0.4871], ["C", 0.1667, 0.6667, 0.4733], ["C", 0.3333, 0.0, 0.4733], ["C", 0.1667, 0.1667, 0.4733], ["C", 0.3333, 0.5, 0.4733], ["C", 0.5, 0.8333, 0.4733], ["C", 0.5, 0.3333, 0.4733], ["C", 0.6667, 0.6667, 0.4733], ["C", 0.8333, 0.0, 0.4733], ["C", 0.6667, 0.1667, 0.4733], ["C", 0.8333, 0.5, 0.4733], ["C", 0.0, 0.8333, 0.4733], ["C", 0.0, 0.3333, 0.4733], ["Si", 0.1667, 0.6667, 0.4322], ["Si", 0.3333, 0.0, 0.4322], ["Si", 0.1667, 0.1667, 0.4322], ["Si", 0.3333, 0.5, 0.4322], ["Si", 0.5, 0.8333, 0.4322], ["Si", 0.5, 0.3333, 0.4322], ["Si", 0.6667, 0.6667, 0.4322], ["Si", 0.8333, 0.0, 0.4322], ["Si", 0.6667, 0.1667, 0.4322], ["Si", 0.8333, 0.5, 0.4322], ["Si", 0.0, 0.8333, 0.4322], ["Si", 0.0, 0.3333, 0.4322], ["C", 1.0, 0.5, 0.4187], ["C", 0.1667, 0.8333, 0.4187], ["C", 0.0, 0.0, 0.4187], ["C", 0.1667, 0.3333, 0.4187], ["C", 0.3333, 0.6667, 0.4187], ["C", 0.3333, 0.1667, 0.4187], ["C", 0.5, 0.5, 0.4187], ["C", 0.6667, 0.8333, 0.4187], ["C", 0.5, 1.0, 0.4187], ["C", 0.6667, 0.3333, 0.4187], ["C", 0.8333, 0.6667, 0.4187], ["C", 0.8333, 0.1667, 0.4187], ["Si", 1.0, 0.5, 0.3774], ["Si", 0.1667, 0.8333, 0.3774], ["Si", 0.0, 0.0, 0.3774], ["Si", 0.1667, 0.3333, 0.3774], ["Si", 0.3333, 0.6667, 0.3774], ["Si", 0.3333, 0.1667, 0.3774], ["Si", 0.5, 0.5, 0.3774], ["Si", 0.6667, 0.8333, 0.3774], ["Si", 0.5, 1.0, 0.3774], ["Si", 0.6667, 0.3333, 0.3774], ["Si", 0.8333, 0.6667, 0.3774], ["Si", 0.8333, 0.1667, 0.3774], ["C", 0.1667, 0.6667, 0.3637], ["C", 0.3333, 0.0, 0.3637], ["C", 0.1667, 0.1667, 0.3637], ["C", 0.3333, 0.5, 0.3637], ["C", 0.5, 0.8333, 0.3637], ["C", 0.5, 0.3333, 0.3637], ["C", 0.6667, 0.6667, 0.3637], ["C", 0.8333, 0.0, 0.3637], ["C", 0.6667, 0.1667, 0.3637], ["C", 0.8333, 0.5, 0.3637], ["C", 0.0, 0.8333, 0.3637], ["C", 0.0, 0.3333, 0.3637], ["H", 0.1667, 0.6667, 0.3404], ["H", 0.3333, 0.0, 0.3404], ["H", 0.1667, 0.1667, 0.3404], ["H", 0.3333, 0.5, 0.3404], ["H", 0.5, 0.8333, 0.3404], ["H", 0.5, 0.3333, 0.3404], ["H", 0.6667, 0.6667, 0.3404], ["H", 0.8333, 0.0, 0.3404], ["H", 0.6667, 0.1667, 0.3404], ["H", 0.8333, 0.5, 0.3404], ["H", 0.0, 0.8333, 0.3404], ["H", 0.0, 0.3333, 0.3404], ["Si", 0.0019, 0.5063, 0.9989], ["Si", 0.1742, 0.8392, 0.9997], ["Si", 0.9968, 0.9959, 0.9968], ["Si", 0.164, 0.3329, 0.9988], ["Si", 0.3327, 0.6727, 0.0], ["Si", 0.3333, 0.1707, 0.9995], ["Si", 0.4961, 0.5021, 0.9992], ["Si", 0.6625, 0.8305, 0.0007], ["Si", 0.5007, 0.9997, 0.006], ["Si", 0.6639, 0.3303, 0.9982], ["Si", 0.827, 0.6635, 0.9986], ["Si", 0.8297, 0.1604, 0.9988], ["C", 0.1665, 0.6702, 0.0141], ["C", 0.3346, 0.0051, 0.0147], ["C", 0.1633, 0.1646, 0.0124], ["C", 0.3296, 0.5015, 0.0132], ["C", 0.4992, 0.833, 0.0155], ["C", 0.5002, 0.3353, 0.0129], ["C", 0.6641, 0.6654, 0.0139], ["C", 0.8332, 0.9975, 0.0131], ["C", 0.6687, 0.1685, 0.0141], ["C", 0.8305, 0.4981, 0.0125], ["C", 0.9998, 0.8318, 0.0118], ["C", 0.9965, 0.3333, 0.0121], ["Si", 0.1662, 0.667, 0.0548], ["Si", 0.3333, 0.0009, 0.0556], ["Si", 0.1657, 0.1661, 0.0541], ["Si", 0.3325, 0.5, 0.0544], ["Si", 0.4998, 0.8329, 0.0559], ["Si", 0.5003, 0.3341, 0.0543], ["Si", 0.6664, 0.6661, 0.0547], ["Si", 0.8342, 0.9997, 0.0544], ["Si", 0.6675, 0.1676, 0.0552], ["Si", 0.8326, 0.4996, 0.0541], ["Si", 0.9997, 0.8331, 0.0538], ["Si", 0.9995, 0.3335, 0.054], ["C", 0.1667, 0.5, 0.0684], ["C", 0.3333, 0.8333, 0.0684], ["C", 0.1667, 1.0, 0.0684], ["C", 0.3333, 0.3333, 0.0684], ["C", 0.5, 0.6667, 0.0684], ["C", 0.5, 0.1667, 0.0684], ["C", 0.6667, 0.5, 0.0684], ["C", 0.8333, 0.8333, 0.0684], ["C", 0.6667, 1.0, 0.0684], ["C", 0.8333, 0.3333, 0.0684], ["C", 0.0, 0.6667, 0.0684], ["C", 0.0, 0.1667, 0.0684], ["Si", 0.1667, 0.5, 0.1097], ["Si", 0.3333, 0.8333, 0.1097], ["Si", 0.1667, 1.0, 0.1097], ["Si", 0.3333, 0.3333, 0.1097], ["Si", 0.5, 0.6667, 0.1097], ["Si", 0.5, 0.1667, 0.1097], ["Si", 0.6667, 0.5, 0.1097], ["Si", 0.8333, 0.8333, 0.1097], ["Si", 0.6667, 1.0, 0.1097], ["Si", 0.8333, 0.3333, 0.1097], ["Si", 0.0, 0.6667, 0.1097], ["Si", 0.0, 0.1667, 0.1097], ["C", 0.1667, 0.6667, 0.1234], ["C", 0.3333, 0.0, 0.1234], ["C", 0.1667, 0.1667, 0.1234], ["C", 0.3333, 0.5, 0.1234], ["C", 0.5, 0.8333, 0.1234], ["C", 0.5, 0.3333, 0.1234], ["C", 0.6667, 0.6667, 0.1234], ["C", 0.8333, 0.0, 0.1234], ["C", 0.6667, 0.1667, 0.1234], ["C", 0.8333, 0.5, 0.1234], ["C", 0.0, 0.8333, 0.1234], ["C", 0.0, 0.3333, 0.1234], ["Si", 0.1667, 0.6667, 0.1645], ["Si", 0.3333, 0.0, 0.1645], ["Si", 0.1667, 0.1667, 0.1645], ["Si", 0.3333, 0.5, 0.1645], ["Si", 0.5, 0.8333, 0.1645], ["Si", 0.5, 0.3333, 0.1645], ["Si", 0.6667, 0.6667, 0.1645], ["Si", 0.8333, 0.0, 0.1645], ["Si", 0.6667, 0.1667, 0.1645], ["Si", 0.8333, 0.5, 0.1645], ["Si", 0.0, 0.8333, 0.1645], ["Si", 0.0, 0.3333, 0.1645], ["C", 1.0, 0.5, 0.1781], ["C", 0.1667, 0.8333, 0.1781], ["C", 0.0, 0.0, 0.1781], ["C", 0.1667, 0.3333, 0.1781], ["C", 0.3333, 0.6667, 0.1781], ["C", 0.3333, 0.1667, 0.1781], ["C", 0.5, 0.5, 0.1781], ["C", 0.6667, 0.8333, 0.1781], ["C", 0.5, 1.0, 0.1781], ["C", 0.6667, 0.3333, 0.1781], ["C", 0.8333, 0.6667, 0.1781], ["C", 0.8333, 0.1667, 0.1781], ["Si", 1.0, 0.5, 0.2193], ["Si", 0.1667, 0.8333, 0.2193], ["Si", 0.0, 0.0, 0.2193], ["Si", 0.1667, 0.3333, 0.2193], ["Si", 0.3333, 0.6667, 0.2193], ["Si", 0.3333, 0.1667, 0.2193], ["Si", 0.5, 0.5, 0.2193], ["Si", 0.6667, 0.8333, 0.2193], ["Si", 0.5, 1.0, 0.2193], ["Si", 0.6667, 0.3333, 0.2193], ["Si", 0.8333, 0.6667, 0.2193], ["Si", 0.8333, 0.1667, 0.2193], ["C", 0.1667, 0.6667, 0.233], ["C", 0.3333, 0.0, 0.233], ["C", 0.1667, 0.1667, 0.233], ["C", 0.3333, 0.5, 0.233], ["C", 0.5, 0.8333, 0.233], ["C", 0.5, 0.3333, 0.233], ["C", 0.6667, 0.6667, 0.233], ["C", 0.8333, 0.0, 0.233], ["C", 0.6667, 0.1667, 0.233], ["C", 0.8333, 0.5, 0.233], ["C", 0.0, 0.8333, 0.233], ["C", 0.0, 0.3333, 0.233], ["H", 0.1667, 0.6667, 0.2563], ["H", 0.3333, 0.0, 0.2563], ["H", 0.1667, 0.1667, 0.2563], ["H", 0.3333, 0.5, 0.2563], ["H", 0.5, 0.8333, 0.2563], ["H", 0.5, 0.3333, 0.2563], ["H", 0.6667, 0.6667, 0.2563], ["H", 0.8333, 0.0, 0.2563], ["H", 0.6667, 0.1667, 0.2563], ["H", 0.8333, 0.5, 0.2563], ["H", 0.0, 0.8333, 0.2563], ["H", 0.0, 0.3333, 0.2563], ["O", 0.3418, 0.1769, 0.6306], ["O", 0.5257, 0.0812, 0.8535], ["La", 0.9964, 0.6189, 0.6723], ["La", 0.1179, 0.4144, 0.8596], ["O", 0.0623, 0.5974, 0.8418], ["La", 0.2943, 0.8109, 0.8631], ["O", 0.4868, 0.5032, 0.9641], ["O", 0.3278, 0.4112, 0.8464], ["O", 0.1302, 0.1699, 0.7065], ["O", 0.3386, 0.0862, 0.905], ["O", 0.6627, 0.0154, 0.6881], ["Si", 0.2116, 0.1826, 0.7379], ["O", 0.854, 0.6509, 0.8098], ["O", 0.814, 0.1712, 0.6321], ["La", 0.6057, 0.1967, 0.6666], ["O", 0.0111, 0.526, 0.9635], ["O", 0.6125, 0.6395, 0.6693], ["O", 0.0857, 0.122, 0.7636], ["O", 0.6868, 0.8387, 0.6322], ["O", 0.0117, 0.0882, 0.8329], ["Si", 0.6573, 0.9875, 0.7234], ["La", 0.7568, 0.9176, 0.9265], ["O", 0.6775, 0.6959, 0.9064], ["La", 0.1834, 0.4678, 0.7233], ["La", 0.8698, 0.641, 0.8624], ["O", 0.8326, 0.8655, 0.7845], ["O", 0.6187, 0.4675, 0.8656], ["O", 0.3703, 0.5202, 0.6941], ["La", 0.5778, 0.4699, 0.7178], ["O", 0.2986, 0.0952, 0.7414], ["La", 0.1715, 0.167, 0.926], ["O", 0.2937, 0.6196, 0.8853], ["O", 0.3486, 0.6498, 0.6324], ["O", 0.8101, 0.1408, 0.9637], ["O", 0.8315, 0.6912, 0.6333], ["La", 0.8844, 0.8123, 0.7293], ["La", 0.4966, 0.8133, 0.787], ["O", 0.2227, 0.6721, 0.6975], ["O", 0.6615, 0.8428, 0.7304], ["O", 0.0882, 0.8021, 0.8849], ["La", 0.454, 0.7599, 0.6736], ["O", 0.3245, 0.9238, 0.7895], ["La", 0.4207, 0.2549, 0.8633], ["La", 0.8951, 0.1423, 0.7911], ["O", 0.1542, 0.8314, 0.6343], ["O", 0.8104, 0.5988, 0.7023], ["La", 0.5039, 0.1504, 0.7783], ["O", 0.3223, 0.3543, 0.7455], ["La", 0.2503, 0.8444, 0.7355], ["Si", 0.7447, 0.6895, 0.7918], ["Si", 0.7574, 0.7643, 0.6541], ["O", 0.7924, 0.8366, 0.8519], ["La", 0.1764, 0.0191, 0.6658], ["La", 0.8863, 0.332, 0.9307], ["La", 0.4564, 0.0606, 0.9412], ["O", 0.6423, 0.8216, 0.9661], ["La", 0.6227, 0.4786, 0.9271], ["O", 0.008, 0.0194, 0.6315], ["La", 0.0504, 0.5823, 0.7923], ["O", 0.0807, 0.3385, 0.9071], ["O", 0.2659, 0.6354, 0.7616], ["O", 0.3804, 0.3737, 0.9069], ["O", 0.2075, 0.8636, 0.9647], ["O", 0.3396, 0.6973, 0.9654], ["O", 0.3807, 0.71, 0.8274], ["O", 0.5094, 0.9722, 0.7368], ["O", 0.6606, 0.3578, 0.6314], ["O", 0.8654, 0.8853, 0.6772], ["La", 0.0196, 0.7361, 0.9335], ["O", 0.0494, 0.7883, 0.763], ["O", 0.8148, 0.6558, 0.9632], ["O", 0.8598, 0.5194, 0.9083], ["O", 0.7057, 0.6065, 0.7599], ["O", 0.6703, 0.2929, 0.7291], ["O", 0.9379, 0.3968, 0.7549], ["O", 0.3388, 0.1684, 0.964], ["O", 0.9902, 0.987, 0.9607], ["O", 0.3482, 0.2043, 0.8069], ["O", 0.6711, 0.1466, 0.9049], ["O", 0.1577, 0.32, 0.6334], ["La", 0.3973, 0.4126, 0.6527], ["La", 0.5336, 0.6541, 0.8622], ["O", 0.0866, 0.3761, 0.8055], ["O", 0.4919, 0.9951, 0.6344], ["O", 0.5567, 0.8871, 0.8846], ["La", 0.9301, 0.142, 0.6684], ["La", 0.3267, 0.4154, 0.7982], ["La", 0.3097, 0.5325, 0.9321], ["O", 0.5838, 0.6378, 0.8062], ["O", 0.9943, 0.4972, 0.6323], ["O", 0.804, 0.1366, 0.7353], ["O", 0.6546, 0.3084, 0.9624], ["La", 0.1166, 0.9697, 0.7982], ["O", 0.7924, 0.0918, 0.8579], ["O", 0.1606, 0.329, 0.9634], ["O", 0.9635, 0.0325, 0.8915], ["Si", 0.8931, 0.0067, 0.8591], ["Si", 0.6351, 0.0567, 0.8741], ["Si", 0.8267, 0.3042, 0.7291], ["O", 0.0958, 0.8478, 0.6999], ["O", 0.9118, 0.3498, 0.6975], ["O", 0.4535, 0.2757, 0.6845], ["O", 0.656, 0.0657, 0.7919]]}, "structure_after_r2scan": {"lattice_angstrom": [[9.228, 5.328, 0.0], [-9.228, 5.328, 0.0], [0.0, 0.0, 45.923]], "sites_fractional": [["Si", 0.9998, 0.4968, 0.5976], ["Si", 0.1658, 0.8298, 0.5987], ["Si", 0.004, 0.0028, 0.5968], ["Si", 0.1619, 0.3259, 0.5985], ["Si", 0.3365, 0.6652, 0.5979], ["Si", 0.3296, 0.1616, 0.5946], ["Si", 0.5004, 0.5009, 0.5863], ["Si", 0.6711, 0.8378, 0.5968], ["Si", 0.4978, 0.9996, 0.5993], ["Si", 0.6673, 0.3395, 0.5972], ["Si", 0.8385, 0.6693, 0.5967], ["Si", 0.83, 0.1679, 0.5975], ["C", 0.1688, 0.6651, 0.5843], ["C", 0.3321, 0.9958, 0.5833], ["C", 0.1666, 0.1665, 0.5819], ["C", 0.3302, 0.4964, 0.583], ["C", 0.5024, 0.8344, 0.5844], ["C", 0.499, 0.3326, 0.5817], ["C", 0.6697, 0.6691, 0.5831], ["C", 0.835, 0.0023, 0.5834], ["C", 0.6637, 0.1685, 0.5841], ["C", 0.835, 0.5026, 0.5832], ["C", 0.0017, 0.8342, 0.5833], ["C", 0.9995, 0.331, 0.5836], ["Si", 0.1672, 0.667, 0.5429], ["Si", 0.3325, 0.998, 0.5424], ["Si", 0.1655, 0.1661, 0.5417], ["Si", 0.331, 0.4986, 0.5411], ["Si", 0.5005, 0.8347, 0.5428], ["Si", 0.4996, 0.3321, 0.5405], ["Si", 0.6683, 0.6681, 0.5408], ["Si", 0.8337, 0.0011, 0.5423], ["Si", 0.6662, 0.1669, 0.5427], ["Si", 0.8344, 0.5005, 0.5423], ["Si", 0.0012, 0.8335, 0.5423], ["Si", 0.9997, 0.3322, 0.5425], ["C", 0.1667, 0.5, 0.5283], ["C", 0.3333, 0.8333, 0.5283], ["C", 0.1667, 1.0, 0.5283], ["C", 0.3333, 0.3333, 0.5283], ["C", 0.5, 0.6667, 0.5283], ["C", 0.5, 0.1667, 0.5283], ["C", 0.6667, 0.5, 0.5283], ["C", 0.8333, 0.8333, 0.5283], ["C", 0.6667, 1.0, 0.5283], ["C", 0.8333, 0.3333, 0.5283], ["C", 0.0, 0.6667, 0.5283], ["C", 0.0, 0.1667, 0.5283], ["Si", 0.1667, 0.5, 0.4871], ["Si", 0.3333, 0.8333, 0.4871], ["Si", 0.1667, 1.0, 0.4871], ["Si", 0.3333, 0.3333, 0.4871], ["Si", 0.5, 0.6667, 0.4871], ["Si", 0.5, 0.1667, 0.4871], ["Si", 0.6667, 0.5, 0.4871], ["Si", 0.8333, 0.8333, 0.4871], ["Si", 0.6667, 1.0, 0.4871], ["Si", 0.8333, 0.3333, 0.4871], ["Si", 0.0, 0.6667, 0.4871], ["Si", 0.0, 0.1667, 0.4871], ["C", 0.1667, 0.6667, 0.4733], ["C", 0.3333, 0.0, 0.4733], ["C", 0.1667, 0.1667, 0.4733], ["C", 0.3333, 0.5, 0.4733], ["C", 0.5, 0.8333, 0.4733], ["C", 0.5, 0.3333, 0.4733], ["C", 0.6667, 0.6667, 0.4733], ["C", 0.8333, 0.0, 0.4733], ["C", 0.6667, 0.1667, 0.4733], ["C", 0.8333, 0.5, 0.4733], ["C", 0.0, 0.8333, 0.4733], ["C", 0.0, 0.3333, 0.4733], ["Si", 0.1667, 0.6667, 0.4322], ["Si", 0.3333, 0.0, 0.4322], ["Si", 0.1667, 0.1667, 0.4322], ["Si", 0.3333, 0.5, 0.4322], ["Si", 0.5, 0.8333, 0.4322], ["Si", 0.5, 0.3333, 0.4322], ["Si", 0.6667, 0.6667, 0.4322], ["Si", 0.8333, 0.0, 0.4322], ["Si", 0.6667, 0.1667, 0.4322], ["Si", 0.8333, 0.5, 0.4322], ["Si", 0.0, 0.8333, 0.4322], ["Si", 0.0, 0.3333, 0.4322], ["C", 1.0, 0.5, 0.4187], ["C", 0.1667, 0.8333, 0.4187], ["C", 0.0, 0.0, 0.4187], ["C", 0.1667, 0.3333, 0.4187], ["C", 0.3333, 0.6667, 0.4187], ["C", 0.3333, 0.1667, 0.4187], ["C", 0.5, 0.5, 0.4187], ["C", 0.6667, 0.8333, 0.4187], ["C", 0.5, 1.0, 0.4187], ["C", 0.6667, 0.3333, 0.4187], ["C", 0.8333, 0.6667, 0.4187], ["C", 0.8333, 0.1667, 0.4187], ["Si", 1.0, 0.5, 0.3774], ["Si", 0.1667, 0.8333, 0.3774], ["Si", 0.0, 0.0, 0.3774], ["Si", 0.1667, 0.3333, 0.3774], ["Si", 0.3333, 0.6667, 0.3774], ["Si", 0.3333, 0.1667, 0.3774], ["Si", 0.5, 0.5, 0.3774], ["Si", 0.6667, 0.8333, 0.3774], ["Si", 0.5, 1.0, 0.3774], ["Si", 0.6667, 0.3333, 0.3774], ["Si", 0.8333, 0.6667, 0.3774], ["Si", 0.8333, 0.1667, 0.3774], ["C", 0.1667, 0.6667, 0.3637], ["C", 0.3333, 0.0, 0.3637], ["C", 0.1667, 0.1667, 0.3637], ["C", 0.3333, 0.5, 0.3637], ["C", 0.5, 0.8333, 0.3637], ["C", 0.5, 0.3333, 0.3637], ["C", 0.6667, 0.6667, 0.3637], ["C", 0.8333, 0.0, 0.3637], ["C", 0.6667, 0.1667, 0.3637], ["C", 0.8333, 0.5, 0.3637], ["C", 0.0, 0.8333, 0.3637], ["C", 0.0, 0.3333, 0.3637], ["H", 0.1667, 0.6667, 0.3404], ["H", 0.3333, 0.0, 0.3404], ["H", 0.1667, 0.1667, 0.3404], ["H", 0.3333, 0.5, 0.3404], ["H", 0.5, 0.8333, 0.3404], ["H", 0.5, 0.3333, 0.3404], ["H", 0.6667, 0.6667, 0.3404], ["H", 0.8333, 0.0, 0.3404], ["H", 0.6667, 0.1667, 0.3404], ["H", 0.8333, 0.5, 0.3404], ["H", 0.0, 0.8333, 0.3404], ["H", 0.0, 0.3333, 0.3404], ["Si", 0.0012, 0.5031, 0.9988], ["Si", 0.1717, 0.8361, 0.0001], ["Si", 0.997, 0.9964, 0.9977], ["Si", 0.1663, 0.333, 0.9989], ["Si", 0.3309, 0.6701, 0.9996], ["Si", 0.3347, 0.1704, 0.9999], ["Si", 0.4978, 0.5013, 1.0], ["Si", 0.6639, 0.8319, 0.0012], ["Si", 0.501, 0.9987, 0.0108], ["Si", 0.6639, 0.3304, 0.9983], ["Si", 0.8301, 0.6657, 0.9979], ["Si", 0.8309, 0.1591, 0.9993], ["C", 0.1655, 0.6679, 0.014], ["C", 0.3349, 0.0031, 0.0148], ["C", 0.1648, 0.1646, 0.0127], ["C", 0.3312, 0.5018, 0.0134], ["C", 0.4981, 0.8312, 0.0156], ["C", 0.5009, 0.3345, 0.0134], ["C", 0.6663, 0.6663, 0.0137], ["C", 0.8335, 0.9974, 0.0139], ["C", 0.6681, 0.1673, 0.014], ["C", 0.831, 0.4983, 0.0121], ["C", 0.0005, 0.8321, 0.0122], ["C", 0.9974, 0.332, 0.0122], ["Si", 0.1655, 0.6659, 0.0546], ["Si", 0.3326, 0.0005, 0.0561], ["Si", 0.166, 0.1665, 0.054], ["Si", 0.3323, 0.5, 0.0543], ["Si", 0.4994, 0.8317, 0.0564], ["Si", 0.5004, 0.3343, 0.0544], ["Si", 0.6674, 0.6665, 0.0545], ["Si", 0.8346, 0.9997, 0.0545], ["Si", 0.6681, 0.1681, 0.0558], ["Si", 0.8325, 0.5, 0.0537], ["Si", 0.9993, 0.8324, 0.0538], ["Si", 0.9999, 0.3331, 0.0538], ["C", 0.1667, 0.5, 0.0684], ["C", 0.3333, 0.8333, 0.0684], ["C", 0.1667, 1.0, 0.0684], ["C", 0.3333, 0.3333, 0.0684], ["C", 0.5, 0.6667, 0.0684], ["C", 0.5, 0.1667, 0.0684], ["C", 0.6667, 0.5, 0.0684], ["C", 0.8333, 0.8333, 0.0684], ["C", 0.6667, 1.0, 0.0684], ["C", 0.8333, 0.3333, 0.0684], ["C", 0.0, 0.6667, 0.0684], ["C", 0.0, 0.1667, 0.0684], ["Si", 0.1667, 0.5, 0.1097], ["Si", 0.3333, 0.8333, 0.1097], ["Si", 0.1667, 1.0, 0.1097], ["Si", 0.3333, 0.3333, 0.1097], ["Si", 0.5, 0.6667, 0.1097], ["Si", 0.5, 0.1667, 0.1097], ["Si", 0.6667, 0.5, 0.1097], ["Si", 0.8333, 0.8333, 0.1097], ["Si", 0.6667, 1.0, 0.1097], ["Si", 0.8333, 0.3333, 0.1097], ["Si", 0.0, 0.6667, 0.1097], ["Si", 0.0, 0.1667, 0.1097], ["C", 0.1667, 0.6667, 0.1234], ["C", 0.3333, 0.0, 0.1234], ["C", 0.1667, 0.1667, 0.1234], ["C", 0.3333, 0.5, 0.1234], ["C", 0.5, 0.8333, 0.1234], ["C", 0.5, 0.3333, 0.1234], ["C", 0.6667, 0.6667, 0.1234], ["C", 0.8333, 0.0, 0.1234], ["C", 0.6667, 0.1667, 0.1234], ["C", 0.8333, 0.5, 0.1234], ["C", 0.0, 0.8333, 0.1234], ["C", 0.0, 0.3333, 0.1234], ["Si", 0.1667, 0.6667, 0.1645], ["Si", 0.3333, 0.0, 0.1645], ["Si", 0.1667, 0.1667, 0.1645], ["Si", 0.3333, 0.5, 0.1645], ["Si", 0.5, 0.8333, 0.1645], ["Si", 0.5, 0.3333, 0.1645], ["Si", 0.6667, 0.6667, 0.1645], ["Si", 0.8333, 0.0, 0.1645], ["Si", 0.6667, 0.1667, 0.1645], ["Si", 0.8333, 0.5, 0.1645], ["Si", 0.0, 0.8333, 0.1645], ["Si", 0.0, 0.3333, 0.1645], ["C", 1.0, 0.5, 0.1781], ["C", 0.1667, 0.8333, 0.1781], ["C", 0.0, 0.0, 0.1781], ["C", 0.1667, 0.3333, 0.1781], ["C", 0.3333, 0.6667, 0.1781], ["C", 0.3333, 0.1667, 0.1781], ["C", 0.5, 0.5, 0.1781], ["C", 0.6667, 0.8333, 0.1781], ["C", 0.5, 1.0, 0.1781], ["C", 0.6667, 0.3333, 0.1781], ["C", 0.8333, 0.6667, 0.1781], ["C", 0.8333, 0.1667, 0.1781], ["Si", 1.0, 0.5, 0.2193], ["Si", 0.1667, 0.8333, 0.2193], ["Si", 0.0, 0.0, 0.2193], ["Si", 0.1667, 0.3333, 0.2193], ["Si", 0.3333, 0.6667, 0.2193], ["Si", 0.3333, 0.1667, 0.2193], ["Si", 0.5, 0.5, 0.2193], ["Si", 0.6667, 0.8333, 0.2193], ["Si", 0.5, 1.0, 0.2193], ["Si", 0.6667, 0.3333, 0.2193], ["Si", 0.8333, 0.6667, 0.2193], ["Si", 0.8333, 0.1667, 0.2193], ["C", 0.1667, 0.6667, 0.233], ["C", 0.3333, 0.0, 0.233], ["C", 0.1667, 0.1667, 0.233], ["C", 0.3333, 0.5, 0.233], ["C", 0.5, 0.8333, 0.233], ["C", 0.5, 0.3333, 0.233], ["C", 0.6667, 0.6667, 0.233], ["C", 0.8333, 0.0, 0.233], ["C", 0.6667, 0.1667, 0.233], ["C", 0.8333, 0.5, 0.233], ["C", 0.0, 0.8333, 0.233], ["C", 0.0, 0.3333, 0.233], ["H", 0.1667, 0.6667, 0.2563], ["H", 0.3333, 0.0, 0.2563], ["H", 0.1667, 0.1667, 0.2563], ["H", 0.3333, 0.5, 0.2563], ["H", 0.5, 0.8333, 0.2563], ["H", 0.5, 0.3333, 0.2563], ["H", 0.6667, 0.6667, 0.2563], ["H", 0.8333, 0.0, 0.2563], ["H", 0.6667, 0.1667, 0.2563], ["H", 0.8333, 0.5, 0.2563], ["H", 0.0, 0.8333, 0.2563], ["H", 0.0, 0.3333, 0.2563], ["O", 0.3367, 0.1686, 0.6295], ["O", 0.5906, 0.1322, 0.8501], ["La", 0.0093, 0.6116, 0.6722], ["La", 0.1233, 0.3885, 0.8602], ["O", 0.0565, 0.5576, 0.8419], ["La", 0.2909, 0.7797, 0.8567], ["O", 0.4921, 0.4993, 0.9651], ["O", 0.331, 0.3788, 0.8484], ["O", 0.137, 0.143, 0.7085], ["O", 0.3566, 0.0636, 0.9056], ["O", 0.6483, 0.993, 0.6911], ["Si", 0.2187, 0.1587, 0.7402], ["O", 0.8629, 0.6222, 0.8086], ["O", 0.8179, 0.1642, 0.6329], ["La", 0.6311, 0.1923, 0.6664], ["O", 0.0097, 0.5175, 0.9632], ["O", 0.617, 0.6267, 0.6674], ["O", 0.0954, 0.1071, 0.7661], ["O", 0.6932, 0.8355, 0.6327], ["O", 0.0223, 0.0427, 0.834], ["Si", 0.6549, 0.9658, 0.7262], ["La", 0.7589, 0.9096, 0.9273], ["O", 0.601, 0.676, 0.9119], ["La", 0.1903, 0.4413, 0.7222], ["La", 0.8767, 0.6085, 0.8608], ["O", 0.8389, 0.8368, 0.7846], ["O", 0.6262, 0.4644, 0.8709], ["O", 0.378, 0.4898, 0.6933], ["La", 0.5824, 0.4342, 0.7192], ["O", 0.3008, 0.0674, 0.7463], ["La", 0.1731, 0.1611, 0.9282], ["O", 0.2991, 0.605, 0.8837], ["O", 0.3529, 0.6468, 0.6324], ["O", 0.8083, 0.138, 0.9643], ["O", 0.8378, 0.6856, 0.6328], ["La", 0.8893, 0.7893, 0.7288], ["La", 0.502, 0.7626, 0.7847], ["O", 0.2325, 0.6529, 0.6969], ["O", 0.6601, 0.8195, 0.7316], ["O", 0.0966, 0.775, 0.883], ["La", 0.4628, 0.7386, 0.6744], ["O", 0.3117, 0.8787, 0.8003], ["La", 0.4342, 0.239, 0.8653], ["La", 0.8952, 0.1013, 0.7941], ["O", 0.1568, 0.8244, 0.6342], ["O", 0.8148, 0.5811, 0.7011], ["La", 0.5066, 0.1013, 0.7898], ["O", 0.333, 0.3323, 0.7461], ["La", 0.2571, 0.8222, 0.7353], ["Si", 0.7528, 0.6599, 0.7911], ["Si", 0.7631, 0.7558, 0.6536], ["O", 0.7998, 0.8047, 0.8579], ["La", 0.1988, 0.0143, 0.6668], ["La", 0.8884, 0.3199, 0.9304], ["La", 0.4542, 0.0419, 0.9427], ["O", 0.6397, 0.8305, 0.9669], ["La", 0.6269, 0.4765, 0.9277], ["O", 0.0149, 0.0134, 0.6321], ["La", 0.0698, 0.5558, 0.7921], ["O", 0.0836, 0.3259, 0.9083], ["O", 0.2713, 0.6126, 0.7589], ["O", 0.383, 0.3503, 0.9094], ["O", 0.2058, 0.8617, 0.9652], ["O", 0.3381, 0.6953, 0.965], ["O", 0.3492, 0.6328, 0.8214], ["O", 0.5138, 0.9497, 0.7434], ["O", 0.6504, 0.3567, 0.6318], ["O", 0.8663, 0.8713, 0.6778], ["La", 0.0323, 0.7213, 0.932], ["O", 0.0567, 0.7609, 0.7618], ["O", 0.8255, 0.6643, 0.9621], ["O", 0.8602, 0.5067, 0.9091], ["O", 0.7102, 0.5818, 0.7589], ["O", 0.6831, 0.2719, 0.7242], ["O", 0.9471, 0.3801, 0.7534], ["O", 0.3416, 0.1602, 0.9647], ["O", 0.9872, 0.9891, 0.9619], ["O", 0.3577, 0.1749, 0.8115], ["O", 0.6846, 0.0964, 0.904], ["O", 0.1693, 0.3185, 0.6339], ["La", 0.416, 0.3975, 0.6518], ["La", 0.5328, 0.6326, 0.8615], ["O", 0.0823, 0.3367, 0.8063], ["O", 0.4947, 0.9968, 0.6349], ["O", 0.5459, 0.8741, 0.869], ["La", 0.9393, 0.1243, 0.6678], ["La", 0.3215, 0.3779, 0.8], ["La", 0.3325, 0.5364, 0.9312], ["O", 0.5946, 0.6073, 0.8066], ["O", 0.9874, 0.4856, 0.6322], ["O", 0.8047, 0.1124, 0.7378], ["O", 0.6551, 0.305, 0.9626], ["La", 0.1193, 0.9385, 0.7984], ["O", 0.8171, 0.0735, 0.8562], ["O", 0.1688, 0.3314, 0.9636], ["O", 0.9748, 0.013, 0.8935], ["Si", 0.9063, 0.9778, 0.8608], ["Si", 0.6554, 0.048, 0.869], ["Si", 0.8369, 0.2802, 0.7285], ["O", 0.1068, 0.8341, 0.6995], ["O", 0.9254, 0.3185, 0.6971], ["O", 0.452, 0.244, 0.6831], ["O", 0.652, 0.0029, 0.7974]]}, "definitions": "The barrier for holes is the channel's valence edge less the insulator's, and that for electrons is the insulator's conduction edge less the channel's. By our own rule, the glass's valence edge passes over one filled level for every 20 anions, which in oxides usually puts it 0.2 to 0.7 eV under the highest, and with nitrogen can put it further. Its conduction edge passes over up to as many empty levels that are spread over fewer than ten atoms.", "run_times": ["r²SCAN and HSE06 on the channel's crystal (8 atoms): 8 s on 16 vCPUs (Intel Xeon).", "melt, quench and vibrations of the glass with PET-MAD, 6 runs (91 atoms): 763 to 1,144 s each on 4 vCPUs (Intel Xeon).", "r²SCAN relaxation of the glass in the DFT code, 6 runs (91 atoms): 180 to 575 s each on 16 vCPUs (AMD EPYC, Intel Xeon).", "levels of the glass in the DFT code, once with HSE06 and twice with dielectric-dependent PBE0, 6 runs (91 atoms): 192 to 446 s each on 16 vCPUs (AMD EPYC, Intel Xeon).", "melt and quench of the insulator on the channel with PET-MAD, 10 runs (271 atoms): 751 to 9,684 s each on 16 vCPUs (AMD EPYC, Intel Xeon).", "r²SCAN relaxation of the stack in the DFT code, 10 runs (367 atoms): 260 to 487 s each on 16 vCPUs (AMD EPYC)."]}